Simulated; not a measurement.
{"formula": "YAl3N4", "space_group": "Cm", "property": "a dopant's or impurity's charge states, levels and formation energy", "of": {"defect": "Sb on Al's site", "site": ["Al", "2a", 0.2359, 0, 0.8852]}, "series": ["Guests on Al's site in YAl3N4 (Cm)", "Sb on Al's site in different crystals"], "results": {"r²SCAN": {"method": {"name": "r²SCAN supercell at one k-point, searched from several starting structures in PBEsol, corrected for its size, and set against HSE06's band edges, with the energies of the states that are stable or nearly so from a larger supercell of 144 atoms", "program": "VASP 6.6.1 for the supercells and the alignment of the band edges, and our DFT code for the host's permittivities, gap in HSE06 and competing phases, with our own scripts for the search, the relaxations and the size correction", "known_error": "As it's run here, against 16 measured levels of s and p elements on a site (12 in Si or Ge), this method was 0.09 eV off on average, or 7% of the gap (34% at worst), where guessing mid-gap is 31% off. That passed our mark. It gave no value for 2 more. The tests of the method as it's run here weren't blind: the calculation, and our rules for which values count, were refined after results on those cases had been seen, though nothing was fitted to them. Formation energies were checked only for 8 interstitial 3d metals in Si, and were 0.43 eV (16%) from measured ones on average, and mostly too low.", "formation_energies": "They are VASP's, all lowered by 0.05 eV, which is our DFT code's difference from it on single points at a charge of +2, each with its own elements. That is because VASP's PAW files here are lighter."}, "values": {"host_band_gap_in_HSE06_eV": 3.71, "stable_charges": [2, 1, 0, -2], "further_charges_may_be_stable": true, "transition_levels": [{"charges": "+2/+1", "above_valence_band_eV": 1.88, "below_conduction_band_eV": 1.83}, {"charges": "+1/0", "above_valence_band_eV": 1.91, "below_conduction_band_eV": 1.8}, {"charges": "0/-2", "above_valence_band_eV": 2.87, "below_conduction_band_eV": 0.84}], "formation_energy_with_fermi_level_at_valence_band_top_eV": {"+2": -1.32, "+1": 0.56, "0": 2.47, "-1": 5.38, "-2": 8.22, "-4": 16.32}, "formation_energy_with_fermi_level_in_mid_gap_eV": 2.39, "growth_for_these_energies": {"favours_the_defect": "most", "chemical_potentials_from_elements_at_0_K_eV": {"Sb": 0.0, "Al": -2.23}, "in_equilibrium_with": ["the phases into which the crystal would decompose, in its place", "N₂ gas at 1000 K and 1 bar", "elemental Sb", "solid AlN from the Materials Project"]}, "unpaired_electrons": {"+2": 0, "+1": 1, "0": 0, "-2": 0}, "capture_of_a_carrier": {"charge_before": 1, "captures": "hole", "zero_phonon_line_eV": 1.88, "relaxation_energy_eV": 1.19, "mean_phonon_energy_meV": 47, "huang_rhys_factor": 25.3, "classical_barrier_to_nonradiative_capture_eV": 0.1, "emission_peak_if_radiative_eV": 0.69, "emission_width_at_300_K_eV": 0.65}}, "bader_charges": {"method": "Bader's partition of r²SCAN's density in our DFT code, on VASP's structures and spins, in units of e. They are usually much smaller than formal charges.", "by_the_cell's_charge": {"+2": {"guest": 2.23, "atom_that_it_replaces": 2.47, "nearest_neighbours": [{"element": "N", "count": 4, "mean_charge": -1.99, "in_the_perfect_crystal": -2.39}]}, "+1": {"guest": 1.66, "atom_that_it_replaces": 2.47, "nearest_neighbours": [{"element": "N", "count": 4, "mean_charge": -2.03, "in_the_perfect_crystal": -2.39}]}, "0": {"guest": 1.36, "atom_that_it_replaces": 2.47, "nearest_neighbours": [{"element": "N", "count": 3, "mean_charge": -2.08, "in_the_perfect_crystal": -2.39}]}, "−2": {"guest": 0.34, "atom_that_it_replaces": 2.47, "nearest_neighbours": [{"element": "N", "count": 3, "mean_charge": -2.18, "in_the_perfect_crystal": -2.39}]}}}, "second_code": {"method": "Our DFT code repeated the stable states in r²SCAN as single points on VASP's structures and spins, with its own PAW files and its own energies of the elements. It then searched each for a lower electronic state, with the spin free and the atoms held. The structures, the band edges, any change in a larger supercell and any hydrogen-like estimate are taken from the first calculation, so those aren't checked.", "levels_above_valence_band": {"(+2/+1)": {"VASP_eV": 1.88, "dft_eV": 1.92, "difference_as_percent_of_the_gap": 1.2}, "(+1/0)": {"VASP_eV": 1.91, "dft_eV": 1.91, "difference_as_percent_of_the_gap": 0.1}, "(0/−2)": {"VASP_eV": 2.87, "dft_eV": 2.88, "difference_as_percent_of_the_gap": 0.1}}, "formation_energy_from_the_elements_in_mid_gap": {"VASP_eV": 4.66, "dft_eV": 4.62, "difference_as_percent": -1.0}, "search_by_charge": {"+2": "It found no state more than 0.05 eV lower.", "+1": "It found no state more than 0.05 eV lower.", "0": "It found no state more than 0.05 eV lower.", "−2": "It found no state more than 0.05 eV lower."}}, "g0w0": {"method": "Our DFT code ran G₀W₀ from r²SCAN, without spin–orbit coupling, on the host's own cell, with a k-mesh of 4×3×4, and on the defect's closed shells, with the supercell's 72 sites and one k-point. A closed shell's quasiparticle gives the level with the atoms held, and our own code corrects that for the cell's size, taking its charge as a point. VASP's energy of the relaxation that follows is added where an electron leaves, and subtracted where one arrives. A level that takes several electrons at once is the mean of its steps. These levels weren't converged in the cell's size or checked against measurements, and a d or f level can depend strongly on the functional from which G₀W₀ starts.", "host's_gap_eV": 4.09, "levels": {"(+2/+1)": {"r²SCAN's_level_as_percent_of_HSE06's_gap": 51, "G₀W₀'s_level_above_its_valence_band_eV": 1.96, "as_percent_of_its_gap": 48, "steps": [{"from_charge": 2, "to_charge": 1, "G₀W₀'s_level_with_the_atoms_held_eV": 2.94, "change_in_a_larger_supercell_eV": 0.03}]}, "(+1/0)": {"r²SCAN's_level_as_percent_of_HSE06's_gap": 51, "G₀W₀'s_level_above_its_valence_band_eV": 1.76, "as_percent_of_its_gap": 43, "steps": [{"from_charge": 0, "to_charge": 1, "G₀W₀'s_level_with_the_atoms_held_eV": 0.65, "r²SCAN's_relaxation_energy_eV": 0.93, "change_in_a_larger_supercell_eV": 0.18}]}, "(0/−2)": {"r²SCAN's_level_as_percent_of_HSE06's_gap": 77, "G₀W₀'s_level_above_its_valence_band_eV": 2.93, "as_percent_of_its_gap": 71, "steps": [{"from_charge": 0, "to_charge": -1, "G₀W₀'s_level_with_the_atoms_held_eV": 4.36, "r²SCAN's_relaxation_energy_eV": 1.25, "change_in_a_larger_supercell_eV": -0.1}, {"from_charge": -2, "to_charge": -1, "G₀W₀'s_level_with_the_atoms_held_eV": 2.01, "r²SCAN's_relaxation_energy_eV": 0.85, "change_in_a_larger_supercell_eV": -0.01}]}}}}, "HSE06": {"method": {"name": "HSE06 supercell at one k-point, with the atoms relaxed from where r²SCAN left them after a search in PBEsol, and corrected for its size, with r²SCAN's changes of energy in a larger supercell of 144 atoms", "program": "Our DFT code, after the semilocal runs in VASP 6.6.1, with our own scripts for the search, the relaxations and the size correction", "known_error": "As it's run here, against 18 measured levels of s and p elements on a site (13 in Si or Ge), this method was 0.08 eV off on average, or 9% of the gap (36% at worst), and mostly too high, where guessing mid-gap is 32% off. That passed our mark. The tests of the method as it's run here weren't blind: the calculation, and our rules for which values count, were refined after results on those cases had been seen, though nothing was fitted to them."}, "values": {"host_band_gap_eV": 3.73, "stable_charges": [2, 0, -2], "further_charges_may_be_stable": true, "transition_levels": [{"charges": "+2/0", "above_valence_band_eV": 1.91, "below_conduction_band_eV": 1.82}, {"charges": "0/-2", "above_valence_band_eV": 2.85, "below_conduction_band_eV": 0.88}]}}, "DD-RSH-CAM": {"method": {"name": "DD-RSH-CAM supercell at one k-point, with the atoms relaxed from where r²SCAN left them after a search in PBEsol, and corrected for its size, with r²SCAN's changes of energy in a larger supercell of 144 atoms", "program": "Our DFT code, after the semilocal runs in VASP 6.6.1, with our own scripts for the search, the relaxations and the size correction", "known_error": "As it's run here, against 16 measured levels of s and p elements on a site (13 in Si or Ge), this method was 0.10 eV off on average, or 10% of the gap (42% at worst), and mostly too high, where guessing mid-gap is 31% off. That passed our mark. It gave no value for 2 more. The tests of the method as it's run here weren't blind: the calculation, and our rules for which values count, were refined after results on those cases had been seen, though nothing was fitted to them."}, "values": {"stable_charges": null, "transition_levels": null}}}, "formation_energy_from_the_elements_in_mid_gap": {"about": "The guest comes from its element at 0 K, and any atom that it replaces returns to its own, so no compound limits their chemical potentials. The Fermi level is in the middle of HSE06's gap, and each method has its own lowest charge there. The elements have r²SCAN's structures and magnetic orders in each method, but for weak moments and moves worth under 0.05 eV, and any change that r²SCAN found in a larger supercell is added in each. Unless it's noted otherwise, the r²SCAN and rev-vdW-DF2 values are VASP's, shifted by our DFT code's difference from it on single points in r²SCAN. The HSE06 value comes from the same code and supercells as its levels, with no dispersion forces. The rev-vdW-DF2 value comes from single points in VASP on r²SCAN's structures and spins, at each charge within 0.5 eV of the lowest in r²SCAN. HSE06's and rev-vdW-DF2's formation energies haven't been checked against measurements. The charge in mid-gap is +2 in r²SCAN, +2 in HSE06, 0 in rev-vdW-DF2.", "r²SCAN": {"program": "VASP, shifted towards our DFT code", "charge": 2, "energy_eV": 4.62}, "HSE06": {"program": "our DFT code", "charge": 2, "energy_eV": 4.6, "by_charge_with_fermi_level_at_valence_band_top_eV": {"+2": 0.87, "0": 4.7, "−2": 10.4}}, "rev-vdW-DF2": {"program": "VASP, shifted towards our DFT code", "charge": 0, "energy_eV": 4.54}, "agreement": {"on_the_sign": "they agree", "spread_eV": 0.08, "spread_as_percent_of_the_mean_size": 2}}, "explaining_quantities": {"about": "These are for the first supercell, and the charges that came out stable, except those whose energy is only an estimate. Each functional relaxes from the last one's structure, and stops once it's predicted to gain under 8 meV more (16 in r²SCAN, after its first step), so distances may be a few hundredths of an Å off its own minimum, or still the last one's. One k-point can split bonds that should be equal, by as much as 6% for a soft centre in a narrow gap, and so a splitting of that size doesn't show a real distortion. A guest's move off its site may be false too. Orbitals are Kohn–Sham ones at the supercell's one k-point, which misses the band edges, and count from that functional's own valence-band top with no correction for the cell's charge, so they aren't transition levels. The nearest atoms needn't all be bonded.", "host_band_edges_on_r²SCAN's_structure_with_the_mean_potentials_aligned": {"r²SCAN": {"valence_band_top_eV": 0.0, "conduction_band_bottom_eV": 2.99}, "HSE06": {"valence_band_top_eV": -0.67, "conduction_band_bottom_eV": 3.04}}, "host_static_permittivity_in_r²SCAN_principal_values": [9.7, 9.8, 11.6], "r²SCAN": {"moments_and_shares": "within VASP's atomic spheres", "nearest_atoms_of_the_replaced_atom_Å": {"N": [1.91, 1.93, 1.93, 2.06]}, "by_charge": {"+2": {"no_atom_moved_in_this_functional": true, "nearest_atoms_Å": {"N": [2.02, 2.02, 2.02, 2.09]}, "guest_off_its_site_Å": 0.04, "largest_move_of_a_host_atom_Å": 0.14, "the_cell's_moment_μB": 0, "highest_filled_orbital": {"eV": -0.08, "percent_on_the_guest": 0}, "lowest_empty_orbital": {"eV": 2.34, "percent_on_the_guest": 25}}, "+1": {"nearest_atoms_Å": {"N": [2.1, 2.49]}, "guest_off_its_site_Å": 0.07, "largest_move_of_a_host_atom_Å": 0.46, "the_cell's_moment_μB": 1, "moment_on_the_guest_μB": 0.13, "highest_filled_orbital": {"eV": 0.84, "percent_on_the_guest": 24}, "lowest_empty_orbital": {"eV": 1.93, "percent_on_the_guest": 22}}, "0": {"nearest_atoms_Å": {"N": [2.1, 2.1, 2.17, 3.01]}, "guest_off_its_site_Å": 0.17, "largest_move_of_a_host_atom_Å": 1.02, "the_cell's_moment_μB": 0, "highest_filled_orbital": {"eV": 0.58, "percent_on_the_guest": 16}, "lowest_empty_orbital": {"eV": 3.16, "percent_on_the_guest": 27}}, "-2": {"nearest_atoms_Å": {"N": [2.24, 2.24, 2.59], "Y": [2.99]}, "guest_off_its_site_Å": 0.49, "largest_move_of_a_host_atom_Å": 0.9, "the_cell's_moment_μB": 0, "highest_filled_orbital": {"eV": 1.21, "percent_on_the_guest": 23}, "lowest_empty_orbital": {"eV": 3.31, "percent_on_the_guest": 17}}}}, "HSE06": {"moments_and_shares": "Hirshfeld's and Voronoi's, in our DFT code", "nearest_atoms_of_the_replaced_atom_Å": {"N": [1.91, 1.93, 1.93, 2.07]}, "by_charge": {"+2": {"nearest_atoms_Å": {"N": [2.0, 2.0, 2.0, 2.06]}, "guest_off_its_site_Å": 0.05, "largest_move_of_a_host_atom_Å": 0.13, "the_cell's_moment_μB": 0, "highest_filled_orbital": {"eV": -0.08, "percent_on_the_guest": 0}, "lowest_empty_orbital": {"eV": 3.5, "percent_on_the_guest": 20}}, "0": {"nearest_atoms_Å": {"N": [2.09, 2.09, 2.15, 3.02]}, "guest_off_its_site_Å": 0.16, "largest_move_of_a_host_atom_Å": 1.04, "the_cell's_moment_μB": 0, "highest_filled_orbital": {"eV": 0.74}, "lowest_empty_orbital": {"eV": 4.06, "percent_on_the_guest": 20}}, "-2": {"nearest_atoms_Å": {"N": [2.22, 2.22, 2.62], "Y": [3.01]}, "guest_off_its_site_Å": 0.47, "largest_move_of_a_host_atom_Å": 0.91, "the_cell's_moment_μB": 0, "highest_filled_orbital": {"eV": 1.48, "percent_on_the_guest": 28}, "lowest_empty_orbital": {"eV": 4.09, "percent_on_the_guest": 19}}}}}, "structure": {"host": {"relaxed_in": "r²SCAN", "relaxed_by": "our DFT code", "cell": {"a": 11.845, "b": 3.271, "c": 5.736, "beta": 118.34}, "sites": [["Y", "2a", 0, 0, 0], ["Al", "2a", 0.2359, 0, 0.8852], ["Al", "2a", 0.4979, 0, 0.4855], ["Al", "2a", 0.7508, 0, 0.414], ["N", "2a", 0.053, 0, 0.6809], ["N", "2a", 0.3036, 0, 0.2896], ["N", "2a", 0.5731, 0, 0.2669], ["N", "2a", 0.7878, 0, 0.784]], "starting_structure": "an ordered model of a disordered alloy, made by putting other elements into a structure from the Materials Project or the Crystallography Open Database and relaxing it with the learned potential PET-OMat"}, "defect_in_r²SCAN": {"supercell_vectors_Å": [[0.0, -9.812, 0.0], [9.133, 0.0, 5.029], [-8.634, -4.906, 5.067]], "the_16_nearest_atoms_from_the_guest_by_charge_Å": {"+2": [["N", 0.93, -1.69, -0.57], ["N", -1.69, 0.0, -1.1], ["N", 0.93, 1.7, -0.57], ["N", -0.29, 0.01, 2.07], ["Al", -1.78, -1.69, -2.11], ["Al", -1.78, 1.7, -2.11], ["Y", -3.22, 0.0, 0.54], ["Al", -0.03, -3.33, -0.02], ["Al", -0.02, 3.34, -0.02], ["Al", 1.49, -1.64, -2.5], ["Al", 1.49, 1.65, -2.49], ["Y", 2.89, -1.66, 0.54], ["Y", 2.89, 1.66, 0.54], ["Al", -1.29, -1.68, 2.66], ["Al", -1.29, 1.69, 2.66], ["Al", 1.59, 0.0, 3.07]], "+1": [["N", 1.01, -1.71, -0.61], ["N", 1.01, 1.71, -0.61], ["N", -1.68, 0.0, -1.26], ["N", -0.22, 0.0, 2.48], ["Y", -3.07, 0.0, 0.54], ["Al", -1.73, 1.7, -2.14], ["Al", -1.73, -1.7, -2.14], ["Al", 0.05, 3.31, -0.03], ["Al", 0.05, -3.31, -0.03], ["Al", 1.55, 1.66, -2.49], ["Al", 1.55, -1.66, -2.49], ["Y", 2.93, 1.64, 0.57], ["Y", 2.93, -1.65, 0.56], ["Al", -1.23, 1.66, 2.73], ["Al", -1.23, -1.66, 2.73], ["Al", 1.62, 0.0, 3.13]], "0": [["N", 1.05, -1.71, -0.64], ["N", 1.06, 1.7, -0.63], ["N", -0.13, -0.02, 2.17], ["N", -2.39, -0.01, -1.83], ["Y", -3.05, -0.01, 0.29], ["Al", -1.23, 1.62, 2.54], ["Al", -1.23, -1.65, 2.54], ["Al", 0.0, 3.27, -0.17], ["Al", 0.0, -3.3, -0.17], ["Al", 1.51, 1.64, -2.54], ["Al", 1.5, -1.66, -2.55], ["Al", 1.66, -0.02, 3.0], ["Al", -1.9, 1.69, -2.35], ["Y", 3.03, 1.62, 0.5], ["Y", 3.02, -1.66, 0.5], ["Al", -1.9, -1.72, -2.35]], "-2": [["N", 0.68, -1.91, -0.95], ["N", 0.71, 1.9, -0.95], ["N", -0.64, -0.02, 2.51], ["Y", 2.54, 1.54, 0.38], ["Y", 2.53, -1.58, 0.37], ["Al", 1.28, -0.02, 2.84], ["Y", -3.17, -0.02, 0.16], ["N", -2.62, -0.02, -1.98], ["Al", -0.37, 3.29, -0.38], ["Al", -0.38, -3.31, -0.38], ["Al", -1.66, 1.6, 2.48], ["N", 2.86, -0.02, 1.82], ["Al", -1.66, -1.64, 2.48], ["Al", 1.12, 1.7, -2.76], ["Al", 1.12, -1.73, -2.76], ["N", -0.67, 3.24, 1.76]]}}}, "notes": {"on all the methods": ["Charges from +2 to −4 were calculated, in a supercell of 72 atoms whose images lie 9.8 Å apart. There, at one mean-value k-point, away from Γ, VASP relaxed 178 defect structures with PBEsol, and then, with r²SCAN, the best at each charge that the defect held. A relaxation stops, often at its first step in the second functional, once it is predicted to gain under 4 meV more in the first or 8 meV in the second (16 after its first step), and that gain is counted. One that runs out of steps may have up to 50 meV left. The size correction (after Kumagai and Oba) uses a static permittivity of 9.7 to 11.6 by axis. Of the structures in PBEsol, 64 began from random distortions on the reported site, at charges of +2, +1, 0, −1, −2 and −3, and one of these came to no usable end. Where PBEsol left other forms near the best there, the lowest few were relaxed in r²SCAN too. Last, 13 in PBEsol began from the best structure of a nearby charge. That stage found no clearly lower state that is counted. Each of three sites of Al had its own search through the charges. The numbers here are for the site Al1, on which the defect costs least in r²SCAN, to within 0.05 eV, at a charge of 0.", "An element's sites are numbered in the order in which the structure lists them.", "Every value leaves out spin–orbit coupling, which in r²SCAN hardly changes the host's gap.", "The host was relaxed with its symmetry kept. On a coarser k-mesh that both codes took, VASP's gap with the supercell's PAW files differs from our DFT code's in HSE06 by −0.021 eV (−0.6%), and in DD-RSH-CAM by −0.032 eV (−0.8%).", "DD-RSH-CAM's share of exact exchange comes from the electronic permittivity in r²SCAN, and wasn't made self-consistent. Fitted to the screening in the random-phase approximation on r²SCAN's bands, its inverse range is 1.39 Å⁻¹.", "The search can still miss a lower structure. In 91 settled defects of a random sample, twelve further random starting structures at each charge that they held lowered the least energy at some Fermi level by over 0.1 eV in 11, in r²SCAN's first supercell. The median of those falls was 0.4 eV (17% of the gap), and the largest 1.9 eV. Counting unstable charges too, 27 of 424 states fell by over 0.1 eV. This record's values include no such further random structures.", "To scale any error here, 0.1 eV is 2.7% of this crystal's gap in HSE06. The tests and other runs of ours that the methods' notes cite mostly used earlier builds of the programs."], "on r²SCAN": ["Aligned by the mean electrostatic potential, HSE06's valence-band top lies 0.67 eV below r²SCAN's, and its conduction-band bottom 0.05 eV above r²SCAN's, whose gap is 2.99 eV with the supercell's settings. Unless it is said below, a deep level stays put while those edges move, so its depth changes by that edge's shift.", "With r²SCAN, VASP also relaxed the states that are stable or nearly so in a larger supercell, of 144 atoms whose images lie 12.4 Å apart, and corrected them likewise. That changed their energies by −0.06 eV at +2, −0.03 eV at +1, +0.16 eV at 0, +0.06 eV at −1 and +0.04 eV at −2. The results include those changes, while the structures and the relaxation that follows a capture are the first cell's. Any other charge takes the change of the nearest one that was repeated. Counting from the valence-band top, the first cell alone gave (+2/0) at 1.79 eV; (0/−2) at 2.93 eV. A still larger cell might move (+1/0) by up to as much again, either way.", "The level (0/−2) takes more than one electron at once, but there the charge −1 lies 0.03 eV higher, so near that a negative U isn't shown.", "At a charge of +2, it has 4 N at 2.02 to 2.09 Å, where Al had 4 N at 1.91 to 2.06 Å. At a charge of 0, it has 3 N at 2.10 to 2.17 Å, where Al had 4 N at 1.91 to 2.06 Å (of which 1 N is now 3.01 Å away), and one N atom has moved 1.0 Å away from the defect's site. At a charge of −2, it has 3 N at 2.24 to 2.59 Å, where Al had 4 N at 1.91 to 2.06 Å (of which 1 N is now 3.29 Å away), and lies 0.5 Å off the site, and 2 N atoms have moved 0.8 to 0.9 Å away from the defect's site.", "At a charge of −4 it or the atoms near it can rearrange, but the best such structure that was found misses being stable by 0.69 eV where it comes nearest: it has 2 N at 2.29 to 2.53 Å, where Al had 4 N at 1.91 to 2.06 Å (of which 2 N are now 3.28 to 3.36 Å away), and lies 0.7 Å off the site, and 3 N atoms have moved 0.9 to 1.0 Å away from the defect's site.", "These energies put the crystal 276 meV per atom above its competing phases of other formulas, so it is taken as level with them, which narrows the chemical potentials' range or fixes them.", "At a charge of +1 the defect can capture a hole from the valence-band top, which frees 1.88 eV. The atoms then move, by 2.4 amu^½ Å in mass-weighted distance, and give 1.19 eV to phonons, so the emission peaks at 0.69 eV. Of that relaxation, 0.20 eV is the correction for the cell's size, mostly for the ions' polarisation beyond it. The motion and its forces are only those within the cell. By the forces that set off that motion, the phonons' mean energy is 47 meV, and so the Huang–Rhys factor is 25. That makes the band 0.56 eV wide at half its height in the cold, and 0.65 eV at 300 K. The two states' parabolas cross 0.10 eV up, which is the classical barrier to capture without light. Any error in HSE06's gap passes into these energies. Stiff modes rule the phonons' mean energy, so the Huang–Rhys factor is a lower bound. The hole is taken from its band's edge, though by this method it first traps itself in this crystal, by perhaps 0.18 eV, which would lower the zero-phonon line by as much. In our tests of an earlier version of this method in GaN, emission peaks were 0.15 to 0.9 eV too low, or 4 to 26% of its gap.", "At a charge of −3 the search's last stage found a form 0.3 eV lower in PBEsol. It isn't counted, since it moved atoms too far out for this cell, may have distorted the crystal as a whole, or didn't settle in r²SCAN, so such a state isn't ruled out, and the energy and levels at that charge may be off by as much.", "The levels on the other sites are only for information, and are from r²SCAN's energies in the first supercell, counted from HSE06's valence-band top.", "These numbers aren't settled, and are only for information. With the Fermi level at the valence-band top, the formation energy came out at 12.37 eV at a charge of −3.", "N₂ is taken as no richer than at 1000 K and 1 bar, and all else is at 0 K. With the Fermi level less than 0.66 eV above the valence-band top its energy is below zero, so it would form until it had pushed the Fermi level back. No growth is in equilibrium with so unstable a crystal. ", "The size correction reaches 1.9 eV in the first supercell, so the energy at a charge of −4 is less sure. The charge +1 is stable by only 0.02 eV, which is within this method's error, so it may not be stable at all. HSE06 often makes so wide a gap too narrow, by a few tenths of an eV or, in the widest, by over 2 eV, so levels may lie further from one edge or both than is given, and one just inside the true gap may be missed. The edges' error also passes into the formation energies of charged states, and of those with a shallow or localised carrier.", "The chemical potentials rest on energies at 0 K in r²SCAN, by our DFT code, of the elements, the host and any competing phases, each relaxed within its symmetry and searched for lower magnetic states in small cells. Those phases were picked from lists of known and predicted crystals by earlier calculations and learned potentials' estimates, so one may have been missed. Unmeasured cells that seem to be only the host with a little of the guest weren't counted.", "Only the nearest neighbours are listed, so longer bonds may be left out."], "on HSE06": ["Our DFT code then relaxed the perfect cell and seven of the defect's structures in HSE06, on the same lattice. The perfect cell's atoms moved by up to 0.01 Å, which gained 0.02 eV, and the defect's structures were given the same moves beforehand. The valence-band top and the gap of 3.73 eV are HSE06's by our DFT code for the crystal's own cell, whose atoms were relaxed likewise, but on a k-mesh and with its symmetry kept. That widened the gap by 0.02 eV.", "At each structure's end our DFT code searched for a lower electronic state, with the net spin free. The atoms were held in that search, so it can miss a state that is lower only once they have moved. For the states that count it found none more than 0.03 eV lower.", "With r²SCAN, VASP also relaxed the states that are stable or nearly so in a larger supercell, of 144 atoms whose images lie 12.4 Å apart, and corrected them likewise. That changed their energies by −0.06 eV at +2, −0.03 eV at +1, +0.16 eV at 0, +0.06 eV at −1 and +0.04 eV at −2. HSE06 wasn't run in that cell, and its energies at those charges are given the same changes. A still larger cell might move a level by up to as much again, either way. Any other charge takes the change of the nearest one that was repeated.", "As the Fermi level rises through the gap, the defect's charge goes from +2 to 0, then −2. (+2/0) lies 1.91 eV above the valence-band top and 1.82 eV below the conduction-band bottom. It takes more than one electron at once, but there the charge +1 lies 0.09 eV higher, so near that a negative U isn't shown. (0/−2) lies 2.85 eV above the valence-band top and 0.88 eV below the conduction-band bottom. It takes more than one electron at once (negative U), and there the charge −1 lies 0.14 eV higher.", "Counting from the valence-band top, the study from r²SCAN's energies, in HSE06's gap of 3.71 eV on r²SCAN's structure, has (+2/+1) at 1.88 eV; (+1/0) at 1.91 eV; (0/−2) at 2.87 eV.", "The defect's own relaxation in HSE06 gained 0.03 eV at +2, 0.02 eV at +1, 0.02 eV at 0, 0.02 eV at −1, 0.02 eV at −2 and 0.02 eV at −3.", "The following capture's numbers are only for information, and aren't settled, since one of its two states isn't counted as stable. At a charge of +1 the defect can capture an electron from the conduction-band bottom, which frees 1.91 eV. Of that relaxation, 0.19 eV is the correction for the cell's size, mostly for the ions' polarisation beyond it. The motion and its forces are only those within the cell. By the forces that set off that motion, the phonons' mean energy is 55 meV, and so the Huang–Rhys factor is 18. That makes the band 0.56 eV wide at half its height in the cold, and 0.63 eV at 300 K. The two states' parabolas cross 0.20 eV up, which is the classical barrier to capture without light. Any error in HSE06's gap passes into these energies. This capture is at the level (+1/0), 1.82 eV above the valence-band top and 1.91 eV below the conduction-band bottom. That isn't among the levels above, since the state at a charge of +1 misses being stable by 0.09 eV where it comes nearest.", "At a charge of −3 the search's last stage found a form 0.3 eV lower in PBEsol. It isn't counted, since it moved atoms too far out for this cell, may have distorted the crystal as a whole, or didn't settle in r²SCAN, so such a state isn't ruled out, and the energy and levels at that charge may be off by as much.", "The levels on the other sites are only for information, and are from r²SCAN's energies in the first supercell, counted from HSE06's valence-band top.", "These further numbers aren't settled. A state at a charge of −4 isn't counted, since in the hybrid even the atoms far from the defect moved a long way. If it is counted, then by HSE06's own states, at +2, +1, 0, −1, −2, −3 and −4, (−2/−4) lies 0.50 eV below the conduction-band bottom.", "HSE06 often makes so wide a gap too narrow, by a few tenths of an eV or, in the widest, by over 2 eV, so levels may lie further from one edge or both than is given, and one just inside the true gap may be missed.", "Only the nearest neighbours are listed, so longer bonds may be left out."], "on DD-RSH-CAM": ["Our DFT code then relaxed the perfect cell and seven of the defect's structures in DD-RSH-CAM, on the same lattice. The perfect cell's atoms moved by up to 0.01 Å, which gained 0.03 eV, and the defect's structures were given the same moves beforehand. The valence-band top and the gap of 4.26 eV are DD-RSH-CAM's by our DFT code for the crystal's own cell, whose atoms were relaxed likewise, but on a k-mesh and with its symmetry kept. That widened the gap by 0.04 eV. DD-RSH-CAM's share of exact exchange falls from 100% at short range to 20% at long range, which is the inverse of the crystal's electronic permittivity, and is half way between at 0.3 Å.", "At each structure's end our DFT code searched for a lower electronic state, with the net spin free. The atoms were held in that search, so it can miss a state that is lower only once they have moved. For the states that count it found none more than 0.03 eV lower.", "With r²SCAN, VASP also relaxed the states that are stable or nearly so in a larger supercell, of 144 atoms whose images lie 12.4 Å apart, and corrected them likewise. That changed their energies by −0.06 eV at +2, −0.03 eV at +1, +0.16 eV at 0, +0.06 eV at −1 and +0.04 eV at −2. DD-RSH-CAM wasn't run in that cell, and its energies at those charges are given the same changes. A still larger cell might move a level by up to as much again, either way. Any other charge takes the change of the nearest one that was repeated.", "Its levels in DD-RSH-CAM aren't settled, since not every run finished soundly.", "Counting from the valence-band top, the study from r²SCAN's energies, in HSE06's gap of 3.7 eV, has (+2/+1) at 1.88 eV; (+1/0) at 1.91 eV; (0/−2) at 2.87 eV. That puts (+2/+1) 1.83 eV, (+1/0) 1.80 eV and (0/−2) 0.84 eV below HSE06's conduction-band bottom.", "These further numbers aren't settled. A state at a charge of −4 isn't counted, since in the hybrid even the atoms far from the defect moved a long way. If it is counted, then by DD-RSH-CAM's own states, at +2, +1, 0, −1, −2, −3 and −4, (+2/0) lies 1.83 eV below the conduction-band bottom, (0/−2) lies 0.96 eV below the conduction-band bottom and (−2/−4) lies 0.76 eV below the conduction-band bottom."]}, "run_times": ["HSE06 single point, with a search for lower states, in our DFT code, 2 runs (72 atoms): 101 to 175 s each on 8 vCPUs (AMD EPYC).", "HSE06 relaxation, with a search for lower states, in our DFT code, 8 runs (72 atoms): 117 to 943 s each on 8 vCPUs (AMD EPYC, Intel Xeon).", "HSE06 band edges of the host in our DFT code (8 atoms): 15 s on 16 vCPUs (AMD EPYC).", "HSE06 relaxation of the host's own cell in our DFT code (8 atoms): 34 s on 8 vCPUs (AMD EPYC).", "HSE06 band edges of the host in our DFT code (8 atoms): 35 s on 8 vCPUs (Intel Xeon).", "DD-RSH-CAM single point, with a search for lower states, in our DFT code (72 atoms): 261 s on 8 vCPUs (AMD EPYC).", "DD-RSH-CAM relaxation, with a search for lower states, in our DFT code, 8 runs (72 atoms): 179 to 4,141 s each on 8 vCPUs (AMD EPYC, Intel Xeon).", "DD-RSH-CAM band edges of the host in our DFT code (8 atoms): 25 s on 16 vCPUs (AMD EPYC).", "DD-RSH-CAM relaxation of the host's own cell in our DFT code (8 atoms): 42 s on 8 vCPUs (AMD EPYC).", "DD-RSH-CAM band edges of the host in our DFT code (8 atoms): 39 s on 8 vCPUs (AMD EPYC).", "HSE06 single point of a reference in our DFT code, 2 runs (1 to 2 atoms): 12 to 39 s each on 8 vCPUs (AMD EPYC).", "r²SCAN single point, with a search for lower states, in our DFT code, 5 runs (72 atoms): 29 to 124 s each on 8 vCPUs (AMD EPYC, Intel Xeon).", "r²SCAN single point of a reference in our DFT code, 2 runs (1 to 2 atoms): 3 to 6 s each on 8 vCPUs (AMD EPYC).", "G₀W₀ of the host in our DFT code (8 atoms): 34 s on 16 vCPUs (Intel Xeon).", "G₀W₀ of a doped supercell in our DFT code, 3 runs (72 atoms): 62 to 188 s each on 16 vCPUs (Intel Xeon)."]}